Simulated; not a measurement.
{"formula": "Rb2SeCl4", "space_group": "I4/mmm", "property": "spin–orbit splittings at the band edges", "method": {"name": "r²SCAN with spin–orbit coupling", "program": "dft", "known_error": "In our tests on 11 semiconductors with no atom heavier than tellurium, r²SCAN's split-off energies were typically 5% under the measured ones (in Carrier and Wei, arXiv:cond-mat/0403409), while its gaps are usually too narrow, and its spin splittings have had only one test against measurement (Sakano et al., arXiv:1205.3005)."}, "notes": ["The bands, and so the gap, were made self-consistent with spin–orbit coupling, with no atom moved.", "The crystal has an inversion, which with time reversal keeps every level twofold, so no band's spins are split.", "Coordinates of k are in the reciprocal axes of the conventional cell.", "The remaining notes are on the crystal's structure and ground state.", "The gap of a halide in r²SCAN+rVV10 is typically 25 to 35% too narrow, by our tests."], "structure": {"cell": {"a": 7.21, "c": 8.588}, "sites": [["Rb", "4d", 0, 0.5, 0.25], ["Se", "2a", 0, 0, 0], ["Cl", "8h", 0.2415, 0.2415, 0]], "relaxed_in": "r²SCAN+rVV10", "starting_structure": "a calculated one from the Alexandria database"}, "values": {"r²SCAN_gap_without_the_coupling_eV": 2.48, "r²SCAN_gap_with_the_coupling_eV": 2.48, "valence_top_at": "zone-boundary point k = (0.5, 0.5, 0.5)", "conduction_bottom_at": "near k = (0.51, 0, 0.01)", "valence_spin_splitting_meV": 0, "valence_spin_splitting_coefficient_α_eV_Å": 0, "conduction_spin_splitting_meV": 0, "conduction_spin_splitting_coefficient_α_eV_Å": 0}, "ground_state": {"method": "r²SCAN+rVV10", "program": "dft", "energy_above_hull_meV_per_atom": 44, "magnetic_order": "none"}, "notes_on_the_results": {"notes": ["Without the coupling, neither edge is a threefold level that lies clear of the other bands, so no split-off energy is given."]}, "run_times": {"this_property": ["r²SCAN single point, 2 runs (7 atoms): 7 s (75 k-points) and 11 s (192 k-points) on 4 vCPUs (Intel Xeon).", "r²SCAN single point with band energies, 2 runs (7 atoms, 75 k-points): 7 s (bands at 12 k-points) and 11 s (bands at 37 k-points) on 4 vCPUs (Intel Xeon).", "r²SCAN+SOC single point with band energies (7 atoms, 75 k-points, with a search for the band edges over many further k-points): 20 s on 16 vCPUs (Intel Xeon).", "Together these used 7.7 vCPU-minutes."]}}